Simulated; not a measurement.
{"formula": "SnTe", "space_group": "Fm-3m", "property": "plasma frequency and Fermi velocity", "method": {"name": "r²SCAN+rVV10", "program": "The DFT code and BoltzTraP2 26.3.1", "known_error": "In our tests on 28 metals, its plasma frequencies missed the measured ones by 13% in the median and were mostly too high, most of all in the magnets Fe and FeSn, at 1.7 and 2.6 times the measured."}, "notes": ["The remaining notes are on the crystal's structure and ground state.", "The ground state's two gaps alone don't show whether spin–orbit coupling has inverted the bands."], "caution": "Some of these results are doubtful; see the notes after them.", "values": {"plasma_frequency_eV": null, "rms_fermi_velocity_1e5_m_per_s": null, "resistivity_times_mean_free_path_1e-16_ohm_m2": null}, "structure": {"cell": {"a": 6.33}, "sites": [["Sn", "4a", 0, 0, 0], ["Te", "4b", 0.5, 0.5, 0.5]], "relaxed_in": "r²SCAN+rVV10", "starting_structure": "a measured one from the Crystallography Open Database"}, "measured": ["The measured band gap is about 0.18 eV, at 300 K, taken here to be of the form with space group Fm-3m (quoted by Nan et al., ACS Applied Materials & Interfaces, 2023).", "A measured gap includes the effects of vibrations and of spin–orbit coupling, which usually narrow it, and an optical one is lower again by the exciton's binding. Where the gap is indirect, a value that isn't said to be direct or indirect may be the lowest direct gap."], "ground_state": {"method": "r²SCAN+rVV10", "program": "dft", "energy_above_hull_meV_per_atom": 0, "magnetic_order": "none"}, "notes_on_the_results": {"notes": ["A gap has been measured in this crystal, though the bands that are used here have none. So it may really be no metal, and the results hold only for the calculated state.", "BoltzTraP2 interpolated the bands from 1771 irreducible k-points. The sums over the Fermi surface are at 300 K, without spin–orbit coupling. The plasma frequency is Drude's, unscreened. All electrons are taken to have one mean free path λ, which isn't calculated. Correlations that make electrons heavier are left out. The figures below failed a check, so they are only a guide, and aren't given as values.", "The plasma frequency is 0.15 eV in all directions. The root-mean-square velocity is 4.98 × 10⁵ m/s.", "The resistivity times λ is 12000 × 10⁻¹⁶ Ω m² in all directions. A product of over 999 isn't given as a value, since it is only rough, and the k-mesh's noise can make it far too low.", "With under 0.02 states per eV and atom at the Fermi level the sums are unsure, since the k-meshes may miss or misjudge such small pockets of carriers. The valence and conduction bands overlap by next to nothing, if at all, so the number of carriers depends strongly on the temperature.", "These figures aren't settled: between the two densest k-meshes that were used, the plasma frequency differs by 22%.", "These figures fail our check of the slopes at some points, where the interpolated ones are about 9% too shallow.", "The remaining notes are on the crystal's structure and ground state.", "The ground state's bands, in r²SCAN+rVV10, touch or overlap only slightly, and that functional can close a real gap."]}, "run_times": {"this_property": ["r²SCAN+rVV10 single point with band energies, 8 runs (2 atoms, 7×7×7 k-mesh): from 3 s (bands at 56 k-points) to 15 s (bands at 680 k-points) on 4 vCPUs, summing to 64 s.", "r²SCAN+rVV10 single point with band energies (2 atoms, 7×7×7 k-mesh, bands at 1,771 k-points): 7 s on 16 vCPUs (AMD EPYC).", "BoltzTraP2, band interpolation and Boltzmann transport, 5 runs (2 atoms, 4 bands): from 6 s (56 irreducible k-points) to 39 s (1,771 irreducible k-points) on 4 vCPUs (Intel Xeon), summing to 72 s.", "Together these used 11 vCPU-minutes."]}}